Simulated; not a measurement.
{"formula": "Li2CaPuF8", "space_group": "I-4", "property": "effective masses", "method": {"name": "r²SCAN without spin–orbit coupling or phonons, as the bare bands' conductivity masses, averaged over each edge's carriers at 300 K", "program": "The DFT code and BoltzTraP2 26.3.1"}, "notes": ["A carrier's mass is the harmonic mean over directions.", "The distance to the next band is the least at one k-point, among the states within 0.1 eV of the edge.", "The masses are averaged over magnetic domains.", "A density-of-states mass is that of one band with both spins which would hold as many carriers.", "The moments are held in their order, which a real crystal may have lost at 300 K. Another order, even of nearly the same energy, can halve or double a heavy mass.", "Values are capped at 50 mₑ. A heavier mass is only rough, and the interpolation's noise can make it far too light.", "In reality an actinide's 5f bands are much changed by spin–orbit coupling and by correlation, which are left out, so the figures for any edge that is made of them are only a rough guide.", "Coordinates of k are in the reciprocal axes of the conventional cell.", "The remaining notes are on the crystal's structure and ground state.", "A partly filled 5f shell has several states in r²SCAN, and a calculation can end in one that is up to 0.1 eV per atom above the lowest, with another gap and another ranking of the magnetic orders.", "r²SCAN puts the filled 5f levels of plutonium too high and the empty ones too low, so the real gap may be much wider than r²SCAN's, as it was by 1.5 to 2 eV in our tests of three dioxides.", "With spin–orbit coupling a gap in r²SCAN is usually too narrow, so it needn't be nearer the real one than the gap without.", "r²SCAN can choose the wrong magnetic order, or give one to a crystal that really has none."], "caution": "Some of these results are doubtful; see the notes after them.", "values": {"electron_mass_mₑ": "over 50", "electron_masses_by_direction_mₑ": {"in the ab plane": "over 50", "along c": "over 50"}, "electron_density_of_states_mass_mₑ": 44, "effective_density_of_conduction_states_at_300_K_per_cm3": 7.4e+21, "conduction_bottom_at": "near k = (0.5, 0.49, 0.47)", "distance_to_the_next_conduction_band_of_its_spin_eV": 0.0, "distance_to_the_conduction_bottom_of_the_other_spin_eV": 0.94, "hole_mass_mₑ": "over 50", "hole_masses_by_direction_mₑ": {"in the ab plane": "over 50", "along c": "over 50"}, "hole_density_of_states_mass_mₑ": 24, "effective_density_of_valence_states_at_300_K_per_cm3": 2.9e+21, "valence_top_at": "zone-boundary point k = (0, 0, 1)", "distance_to_the_next_valence_band_of_its_spin_eV": 0.03, "distance_to_the_valence_top_of_the_other_spin_eV": 1.73}, "structure": {"cell": {"a": 5.187, "c": 10.918}, "sites": [["Li", "2a", 0, 0, 0], ["Li", "2c", 0, 0.5, 0.25], ["Ca", "2b", 0, 0, 0.5], ["Pu", "2d", 0, 0.5, 0.75], ["F", "8g", 0.1594, 0.2733, 0.9122], ["F", "8g", 0.1703, 0.7759, 0.3304]], "relaxed_in": "r²SCAN", "starting_structure": "a calculated one from the Alexandria database"}, "ground_state": {"method": "r²SCAN", "program": "dft", "energy_above_hull_meV_per_atom": 0, "magnetic_order": "ferromagnetic", "kind_of_order_is_decided_in_this_method": false}, "notes_on_the_results": {"notes": ["The conduction band comes within 0.02 eV of its bottom at the zone-boundary point k = (0, 0, 1) too.", "Electrons, whose edge lies at a point near k = (0.5, 0.49, 0.47): 670 mₑ in the ab plane and 440 along c, with a harmonic mean of 570. Their band comes within 0.02 eV of that edge at the zone-boundary point k = (0, 0, 1), where the gap counts as direct. Their density-of-states mass, that of one band with both spins which would hold as many carriers as all their valleys do, is 44.1 mₑ. At the edge's own wavevector, the next band of its spin lies 0.04 eV higher. Among the states within 0.1 eV of the edge, that vertical distance falls to zero. The other spin's edge lies about 0.94 eV higher.", "Holes, whose edge lies at the zone-boundary point k = (0, 0, 1): 140 mₑ in the ab plane and 67 along c, with a harmonic mean of 100. Their density-of-states mass, that of one band with both spins which would hold as many carriers as all their valleys do, is 23.7 mₑ. At the edge's own wavevector, the next band of its spin lies 0.07 eV lower. Among the states within 0.1 eV of the edge, that vertical distance falls to about 0.03 eV. The other spin's edge lies about 1.73 eV lower.", "The gap of these bands, 1.97 eV, is well under HSE06's, 4.13, so their edges may be other states than the real ones, or have other shapes.", "The remaining notes are on the crystal's structure and ground state.", "The ground state's moments on plutonium are the spins alone, without the orbital moments that spin–orbit coupling brings. The real moments on plutonium, and their order, may be quite different, or they may vanish.", "The magnetic order is undecided, since the lowest states are too close to rank with confidence.", "A distortion to a lower symmetry strains the crystal by up to 0.6% and shifts atoms by up to 0.04 Å, which is averaged out in the structure that is given."], "on_the_method": {"known_error": "We have no test on magnets or on bands as narrow as its electrons' and holes', whose masses depend strongly on the functional, and whose real carriers often hop as small polarons."}}, "run_times": {"this_property": ["r²SCAN single point with band energies, 5 runs (12 atoms, 294 k-points, spin-polarised): from 70 s (bands at 2 k-points) to 2.6 min (bands at 320 k-points) on 16 vCPUs (Intel Xeon), summing to 9.4 min.", "BoltzTraP2, band interpolation and Boltzmann transport (12 atoms, 7 bands, 197 irreducible k-points): 7 s on 4 vCPUs (AMD EPYC).", "Together these used 2.5 vCPU-hours."]}}